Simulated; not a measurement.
{"material": "amorphous CaHfO₃ on GaN", "family": "amorphous insulators on GaN and silicon carbide", "design": {"channel": "GaN", "host": "Hf", "guest": "Ca", "share": 0.5, "nitrogen": 0}, "what": "one periodic stack of amorphous CaHfO₃ and GaN(0001), with two interfaces", "formula": "Ca22Ga120Hf22H18N120O75", "method": "Quenched from the melt with the learned potential PET-MAD, and partly relaxed in r²SCAN with the channel's inner planes held. The barriers use this stack's line-up, HSE06 edges for the channel, and dielectric-dependent PBE0 edges for the vibrating glass. The channel is two mirrored halves, whose backs are capped with hydrogen and face each other across a gap.", "check_against_measurements": {"summary": "Barriers for holes were compared with 18 photoemission values from three groups, mostly of simple oxides on GaN. A change of insulator within one group's values was 0.63 eV off, against 1.03 eV for predicting no change, but among the metal oxides alone it was hardly better than predicting no change. Barriers for electrons failed the same check (1.6 eV off, no better than no change), and oxynitrides, the interface's own dipole and the other properties are unchecked.", "properties": {"barrier for holes": {"bar": "missed, with an error in a change of 0.63 eV, where 0.5 was allowed and predicting no change gives 1.03", "least_change_taken_as_resolved": "0.65 eV"}}, "failed": {"barrier for electrons": "an error in a change of 1.63 eV, against a bar of 0.50 and 1.60 for predicting no change"}}, "known_limit": "Against 12 measured cases on GaN and SiC, ten of this method's conduction edges were within about 0.8 eV, as often high as low. MgO's was about 3 eV too low, and that of an oxide of Al and Ti 1.5 eV too high. So a change in the barrier for electrons between insulators was no better than predicting none.", "caveats": ["By our own rule, a cell is partly crystallised if its cations' strongest Bragg peak is over half a perfect crystal's. Glassy ones have 0.15 to 0.4 of it, and some lie between.", "The hybrid's gaps of these glasses can miss those of real films by about 2 eV either way. Silica's is 9.9 eV against a measured 8.9 (Afanas'ev and Stesmans, 2000), and MgO's barriers on GaN are 2.3 eV for holes and 0.1 for electrons, against a measured 1.2 and 2.8 (Supardan and colleagues, 2019)."], "against_photoemission": "This very pair wasn't compared. In the check's HfO₂ on GaN, the barrier for holes is 0.31 eV above the median of 2 series of measurements (whose values span 1.3 eV). This design may miss by another amount.", "quench_ps": 13.8, "partly_crystallised": false, "strongest_bragg_peak_of_the_cations": 0.252, "barriers_ev": {"electrons": 1.689, "holes": 1.102}, "r2scan_gap_at_one_k_point_ev": 2.327, "largest_force_left_ev_angstrom": 0.725, "structure_from_learned_potential": {"lattice_angstrom": [[9.567, 5.524, 0.0], [-9.567, 5.524, 0.0], [0.0, 0.0, 47.754]], "sites_fractional": [["Ga", 0.9977, 0.5032, 0.5865], ["Ga", 0.1638, 0.8349, 0.5858], ["Ga", 0.9919, 0.0002, 0.5863], ["Ga", 0.1625, 0.3365, 0.5894], ["Ga", 0.3298, 0.6729, 0.5879], ["Ga", 0.3223, 0.1652, 0.5851], ["Ga", 0.497, 0.5015, 0.5795], ["Ga", 0.6625, 0.8386, 0.589], ["Ga", 0.4979, 0.0086, 0.5888], ["Ga", 0.6601, 0.3399, 0.5921], ["Ga", 0.8346, 0.6687, 0.5869], ["Ga", 0.8311, 0.1716, 0.5902], ["N", 0.1649, 0.6683, 0.5729], ["N", 0.3311, 0.0018, 0.5734], ["N", 0.1578, 0.1692, 0.5734], ["N", 0.3309, 0.5051, 0.5745], ["N", 0.4982, 0.8404, 0.575], ["N", 0.495, 0.3332, 0.5737], ["N", 0.6657, 0.6709, 0.5747], ["N", 0.8255, 0.0029, 0.5741], ["N", 0.6637, 0.1752, 0.5763], ["N", 0.8254, 0.4983, 0.5747], ["N", 0.9976, 0.8355, 0.5731], ["N", 0.997, 0.3355, 0.5744], ["Ga", 0.1663, 0.6666, 0.5327], ["Ga", 0.3337, 0.9996, 0.5328], ["Ga", 0.1649, 0.1671, 0.533], ["Ga", 0.3303, 0.5002, 0.5326], ["Ga", 0.5002, 0.8349, 0.5338], ["Ga", 0.5006, 0.3314, 0.5324], ["Ga", 0.6689, 0.6697, 0.5326], ["Ga", 0.8321, 0.0011, 0.5335], ["Ga", 0.6669, 0.1682, 0.5346], ["Ga", 0.8316, 0.4986, 0.5336], ["Ga", 0.0003, 0.834, 0.5327], ["Ga", 0.9991, 0.3327, 0.5338], ["N", 0.0, 0.5, 0.5198], ["N", 0.1667, 0.8333, 0.5198], ["N", 0.0, 0.0, 0.5198], ["N", 0.1667, 0.3333, 0.5198], ["N", 0.3333, 0.6667, 0.5198], ["N", 0.3333, 0.1667, 0.5198], ["N", 0.5, 0.5, 0.5198], ["N", 0.6667, 0.8333, 0.5198], ["N", 0.5, 0.0, 0.5198], ["N", 0.6667, 0.3333, 0.5198], ["N", 0.8333, 0.6667, 0.5198], ["N", 0.8333, 0.1667, 0.5198], ["Ga", 0.0, 0.5, 0.4788], ["Ga", 0.1667, 0.8333, 0.4788], ["Ga", 0.0, 0.0, 0.4788], ["Ga", 0.1667, 0.3333, 0.4788], ["Ga", 0.3333, 0.6667, 0.4788], ["Ga", 0.3333, 0.1667, 0.4788], ["Ga", 0.5, 0.5, 0.4788], ["Ga", 0.6667, 0.8333, 0.4788], ["Ga", 0.5, 0.0, 0.4788], ["Ga", 0.6667, 0.3333, 0.4788], ["Ga", 0.8333, 0.6667, 0.4788], ["Ga", 0.8333, 0.1667, 0.4788], ["N", 0.1667, 0.6667, 0.4654], ["N", 0.3333, 1.0, 0.4654], ["N", 0.1667, 0.1667, 0.4654], ["N", 0.3333, 0.5, 0.4654], ["N", 0.5, 0.8333, 0.4654], ["N", 0.5, 0.3333, 0.4654], ["N", 0.6667, 0.6667, 0.4654], ["N", 0.8333, 1.0, 0.4654], ["N", 0.6667, 0.1667, 0.4654], ["N", 0.8333, 0.5, 0.4654], ["N", 0.0, 0.8333, 0.4654], ["N", 1.0, 0.3333, 0.4654], ["Ga", 0.1667, 0.6667, 0.4244], ["Ga", 0.3333, 1.0, 0.4244], ["Ga", 0.1667, 0.1667, 0.4244], ["Ga", 0.3333, 0.5, 0.4244], ["Ga", 0.5, 0.8333, 0.4244], ["Ga", 0.5, 0.3333, 0.4244], ["Ga", 0.6667, 0.6667, 0.4244], ["Ga", 0.8333, 1.0, 0.4244], ["Ga", 0.6667, 0.1667, 0.4244], ["Ga", 0.8333, 0.5, 0.4244], ["Ga", 0.0, 0.8333, 0.4244], ["Ga", 1.0, 0.3333, 0.4244], ["N", 0.0, 0.5, 0.411], ["N", 0.1667, 0.8333, 0.411], ["N", 0.0, 0.0, 0.411], ["N", 0.1667, 0.3333, 0.411], ["N", 0.3333, 0.6667, 0.411], ["N", 0.3333, 0.1667, 0.411], ["N", 0.5, 0.5, 0.411], ["N", 0.6667, 0.8333, 0.411], ["N", 0.5, 0.0, 0.411], ["N", 0.6667, 0.3333, 0.411], ["N", 0.8333, 0.6667, 0.411], ["N", 0.8333, 0.1667, 0.411], ["Ga", 0.0, 0.5, 0.37], ["Ga", 0.1667, 0.8333, 0.37], ["Ga", 0.0, 0.0, 0.37], ["Ga", 0.1667, 0.3333, 0.37], ["Ga", 0.3333, 0.6667, 0.37], ["Ga", 0.3333, 0.1667, 0.37], ["Ga", 0.5, 0.5, 0.37], ["Ga", 0.6667, 0.8333, 0.37], ["Ga", 0.5, 0.0, 0.37], ["Ga", 0.6667, 0.3333, 0.37], ["Ga", 0.8333, 0.6667, 0.37], ["Ga", 0.8333, 0.1667, 0.37], ["N", 0.1667, 0.6667, 0.3566], ["N", 0.3333, 1.0, 0.3566], ["N", 0.1667, 0.1667, 0.3566], ["N", 0.3333, 0.5, 0.3566], ["N", 0.5, 0.8333, 0.3566], ["N", 0.5, 0.3333, 0.3566], ["N", 0.6667, 0.6667, 0.3566], ["N", 0.8333, 1.0, 0.3566], ["N", 0.6667, 0.1667, 0.3566], ["N", 0.8333, 0.5, 0.3566], ["N", 0.0, 0.8333, 0.3566], ["N", 1.0, 0.3333, 0.3566], ["H", 0.3333, 1.0, 0.3352], ["H", 0.1667, 0.1667, 0.3352], ["H", 0.3333, 0.5, 0.3352], ["H", 0.5, 0.8333, 0.3352], ["H", 0.6667, 0.6667, 0.3352], ["H", 0.6667, 0.1667, 0.3352], ["H", 0.8333, 0.5, 0.3352], ["H", 0.0, 0.8333, 0.3352], ["H", 1.0, 0.3333, 0.3352], ["Ga", 0.0028, 0.4979, 0.9985], ["Ga", 0.1742, 0.8268, 0.0007], ["Ga", 0.0121, 0.9965, 0.0001], ["Ga", 0.1674, 0.3313, 0.9992], ["Ga", 0.3374, 0.6618, 0.9993], ["Ga", 0.3468, 0.1648, 0.0002], ["Ga", 0.5021, 0.4923, 0.9939], ["Ga", 0.6731, 0.8496, 0.9993], ["Ga", 0.5107, 0.9997, 0.0081], ["Ga", 0.6748, 0.3374, 0.9995], ["Ga", 0.841, 0.6709, 0.996], ["Ga", 0.817, 0.1434, 0.0039], ["N", 0.1703, 0.6593, 0.0136], ["N", 0.3386, 0.9947, 0.0143], ["N", 0.1771, 0.1664, 0.0126], ["N", 0.3387, 0.4964, 0.0119], ["N", 0.5011, 0.8277, 0.015], ["N", 0.5081, 0.3354, 0.0133], ["N", 0.6686, 0.6712, 0.0082], ["N", 0.8464, 0.995, 0.0152], ["N", 0.6689, 0.1716, 0.0161], ["N", 0.8392, 0.5049, 0.0123], ["N", 0.0075, 0.8289, 0.0135], ["N", 0.9904, 0.3221, 0.0121], ["Ga", 0.1671, 0.6654, 0.0542], ["Ga", 0.332, 0.9995, 0.0554], ["Ga", 0.1679, 0.1668, 0.0538], ["Ga", 0.3351, 0.4993, 0.0532], ["Ga", 0.4996, 0.8301, 0.0557], ["Ga", 0.5012, 0.3346, 0.0538], ["Ga", 0.6666, 0.6661, 0.0521], ["Ga", 0.8353, 0.9985, 0.0555], ["Ga", 0.6681, 0.1698, 0.0565], ["Ga", 0.8347, 0.5016, 0.0534], ["Ga", 1.0, 0.8319, 0.054], ["Ga", 0.9996, 0.333, 0.0538], ["N", 0.0, 0.5, 0.0678], ["N", 0.1667, 0.8333, 0.0678], ["N", 0.0, 0.0, 0.0678], ["N", 0.1667, 0.3333, 0.0678], ["N", 0.3333, 0.6667, 0.0678], ["N", 0.3333, 0.1667, 0.0678], ["N", 0.5, 0.5, 0.0678], ["N", 0.6667, 0.8333, 0.0678], ["N", 0.5, 0.0, 0.0678], ["N", 0.6667, 0.3333, 0.0678], ["N", 0.8333, 0.6667, 0.0678], ["N", 0.8333, 0.1667, 0.0678], ["Ga", 0.0, 0.5, 0.1088], ["Ga", 0.1667, 0.8333, 0.1088], ["Ga", 0.0, 0.0, 0.1088], ["Ga", 0.1667, 0.3333, 0.1088], ["Ga", 0.3333, 0.6667, 0.1088], ["Ga", 0.3333, 0.1667, 0.1088], ["Ga", 0.5, 0.5, 0.1088], ["Ga", 0.6667, 0.8333, 0.1088], ["Ga", 0.5, 0.0, 0.1088], ["Ga", 0.6667, 0.3333, 0.1088], ["Ga", 0.8333, 0.6667, 0.1088], ["Ga", 0.8333, 0.1667, 0.1088], ["N", 0.1667, 0.6667, 0.1222], ["N", 0.3333, 1.0, 0.1222], ["N", 0.1667, 0.1667, 0.1222], ["N", 0.3333, 0.5, 0.1222], ["N", 0.5, 0.8333, 0.1222], ["N", 0.5, 0.3333, 0.1222], ["N", 0.6667, 0.6667, 0.1222], ["N", 0.8333, 1.0, 0.1222], ["N", 0.6667, 0.1667, 0.1222], ["N", 0.8333, 0.5, 0.1222], ["N", 0.0, 0.8333, 0.1222], ["N", 1.0, 0.3333, 0.1222], ["Ga", 0.1667, 0.6667, 0.1632], ["Ga", 0.3333, 1.0, 0.1632], ["Ga", 0.1667, 0.1667, 0.1632], ["Ga", 0.3333, 0.5, 0.1632], ["Ga", 0.5, 0.8333, 0.1632], ["Ga", 0.5, 0.3333, 0.1632], ["Ga", 0.6667, 0.6667, 0.1632], ["Ga", 0.8333, 1.0, 0.1632], ["Ga", 0.6667, 0.1667, 0.1632], ["Ga", 0.8333, 0.5, 0.1632], ["Ga", 0.0, 0.8333, 0.1632], ["Ga", 1.0, 0.3333, 0.1632], ["N", 0.0, 0.5, 0.1766], ["N", 0.1667, 0.8333, 0.1766], ["N", 0.0, 0.0, 0.1766], ["N", 0.1667, 0.3333, 0.1766], ["N", 0.3333, 0.6667, 0.1766], ["N", 0.3333, 0.1667, 0.1766], ["N", 0.5, 0.5, 0.1766], ["N", 0.6667, 0.8333, 0.1766], ["N", 0.5, 0.0, 0.1766], ["N", 0.6667, 0.3333, 0.1766], ["N", 0.8333, 0.6667, 0.1766], ["N", 0.8333, 0.1667, 0.1766], ["Ga", 0.0, 0.5, 0.2175], ["Ga", 0.1667, 0.8333, 0.2175], ["Ga", 0.0, 0.0, 0.2175], ["Ga", 0.1667, 0.3333, 0.2175], ["Ga", 0.3333, 0.6667, 0.2175], ["Ga", 0.3333, 0.1667, 0.2175], ["Ga", 0.5, 0.5, 0.2175], ["Ga", 0.6667, 0.8333, 0.2175], ["Ga", 0.5, 0.0, 0.2175], ["Ga", 0.6667, 0.3333, 0.2175], ["Ga", 0.8333, 0.6667, 0.2175], ["Ga", 0.8333, 0.1667, 0.2175], ["N", 0.1667, 0.6667, 0.2309], ["N", 0.3333, 1.0, 0.2309], ["N", 0.1667, 0.1667, 0.2309], ["N", 0.3333, 0.5, 0.2309], ["N", 0.5, 0.8333, 0.2309], ["N", 0.5, 0.3333, 0.2309], ["N", 0.6667, 0.6667, 0.2309], ["N", 0.8333, 1.0, 0.2309], ["N", 0.6667, 0.1667, 0.2309], ["N", 0.8333, 0.5, 0.2309], ["N", 0.0, 0.8333, 0.2309], ["N", 1.0, 0.3333, 0.2309], ["H", 0.3333, 1.0, 0.2523], ["H", 0.1667, 0.1667, 0.2523], ["H", 0.3333, 0.5, 0.2523], ["H", 0.5, 0.8333, 0.2523], ["H", 0.6667, 0.6667, 0.2523], ["H", 0.6667, 0.1667, 0.2523], ["H", 0.8333, 0.5, 0.2523], ["H", 0.0, 0.8333, 0.2523], ["H", 1.0, 0.3333, 0.2523], ["O", 0.3434, 0.6945, 0.6262], ["O", 0.302, 0.153, 0.6226], ["Hf", 0.9979, 0.2809, 0.7764], ["Ca", 0.3053, 0.4083, 0.8278], ["O", 0.0569, 0.0143, 0.8524], ["Hf", 0.0373, 0.3101, 0.8853], ["O", 0.2137, 0.3244, 0.8686], ["O", 0.8486, 0.9266, 0.7439], ["Ca", 0.7194, 0.2185, 0.8756], ["O", 0.5387, 0.1237, 0.9151], ["O", 0.3746, 0.2837, 0.9084], ["O", 0.595, 0.0545, 0.8415], ["Ca", 0.7994, 0.5919, 0.8215], ["O", 0.1444, 0.323, 0.962], ["Ca", 0.1305, 0.1533, 0.6487], ["O", 0.0775, 0.23, 0.7407], ["Ca", 0.37, 0.9882, 0.8852], ["O", 0.6861, 0.0053, 0.9743], ["Hf", 0.1964, 0.6424, 0.9347], ["O", 0.8928, 0.8282, 0.8082], ["Hf", 0.4512, 0.907, 0.8186], ["O", 0.7993, 0.1068, 0.7823], ["O", 0.4966, 0.9401, 0.7399], ["O", 0.8499, 0.6783, 0.6255], ["O", 0.1673, 0.8196, 0.6242], ["O", 0.1877, 0.5113, 0.9037], ["O", 0.0019, 0.788, 0.7274], ["Ca", 0.0138, 0.5876, 0.7342], ["O", 0.6532, 0.4843, 0.715], ["O", 0.0299, 0.9814, 0.9621], ["O", 0.8932, 0.3316, 0.9078], ["O", 0.5969, 0.2445, 0.6815], ["Hf", 0.399, 0.7433, 0.7132], ["O", 0.0466, 0.1704, 0.909], ["Hf", 0.3037, 0.9089, 0.7618], ["Ca", 0.6784, 0.2314, 0.805], ["Ca", 0.2016, 0.1809, 0.9438], ["O", 0.1042, 0.2266, 0.8002], ["O", 0.4963, 0.4424, 0.9569], ["O", 0.2409, 0.7427, 0.7329], ["Ca", 0.6766, 0.0205, 0.6562], ["O", 0.1701, 0.9889, 0.9094], ["Hf", 0.6711, 0.9426, 0.7573], ["O", 0.6149, 0.3508, 0.6301], ["O", 0.1488, 0.9459, 0.778], ["O", 0.9875, 0.828, 0.6707], ["Ca", 0.7379, 0.7256, 0.7151], ["Ca", 0.2273, 0.1766, 0.7656], ["O", 0.3732, 0.1419, 0.9627], ["Ca", 0.1193, 0.8885, 0.8263], ["Hf", 0.6808, 0.455, 0.6758], ["Hf", 0.1547, 0.9236, 0.7011], ["O", 0.0004, 0.5257, 0.6243], ["O", 0.3703, 0.3094, 0.6719], ["Ca", 0.3848, 0.4911, 0.9041], ["Ca", 0.9066, 0.0453, 0.8268], ["O", 0.1249, 0.4883, 0.766], ["O", 0.7655, 0.1063, 0.7237], ["Ca", 0.9339, 0.2599, 0.9474], ["Hf", 0.2576, 0.3323, 0.7031], ["O", 0.9023, 0.2068, 0.8563], ["Ca", 0.3761, 0.623, 0.7774], ["Hf", 0.5283, 0.3537, 0.8695], ["O", 0.9172, 0.376, 0.8012], ["Hf", 0.3279, 0.8419, 0.649], ["Hf", 0.0561, 0.8394, 0.9388], ["Ca", 0.998, 0.3614, 0.6504], ["O", 0.5443, 0.733, 0.7359], ["O", 0.2988, 0.8601, 0.8464], ["O", 0.4862, 0.0239, 0.6289], ["Hf", 0.5635, 0.4525, 0.7562], ["O", 0.3277, 0.5419, 0.6973], ["O", 0.3744, 0.3395, 0.7345], ["O", 0.6573, 0.8239, 0.6279], ["O", 0.3084, 0.0352, 0.7303], ["Hf", 0.8232, 0.8254, 0.6489], ["O", 0.8169, 0.9464, 0.6809], ["Ca", 0.5685, 0.1686, 0.7264], ["O", 0.1238, 0.0853, 0.6995], ["O", 0.3598, 0.1648, 0.8593], ["O", 0.3191, 0.003, 0.6718], ["O", 0.4731, 0.8306, 0.6761], ["O", 0.1703, 0.3497, 0.6271], ["O", 0.8794, 0.5139, 0.6773], ["O", 0.4952, 0.5046, 0.8619], ["O", 0.8779, 0.6865, 0.9578], ["O", 0.5575, 0.8389, 0.7925], ["O", 0.6142, 0.3139, 0.7655], ["O", 0.0527, 0.6838, 0.914], ["Hf", 0.1843, 0.1341, 0.8804], ["O", 0.8296, 0.1781, 0.6282], ["Ca", 0.1733, 0.6597, 0.8685], ["Hf", 0.0037, 0.6711, 0.6499], ["O", 0.9631, 0.9788, 0.6241], ["O", 0.7301, 0.6449, 0.7622], ["O", 0.0533, 0.2617, 0.6856], ["O", 0.36, 0.6947, 0.9613], ["O", 0.0231, 0.5007, 0.9599], ["Hf", 0.9307, 0.8016, 0.7688], ["Ca", 0.4767, 0.9387, 0.9441], ["Ca", 0.4531, 0.6114, 0.6536], ["O", 0.6704, 0.3698, 0.8418], ["O", 0.6665, 0.6349, 0.6684], ["O", 0.1709, 0.7298, 0.6769], ["O", 0.6541, 0.4052, 0.9031], ["O", 0.0124, 0.6462, 0.8358], ["O", 0.2203, 0.5543, 0.8281], ["Ca", 0.8506, 0.4984, 0.9302], ["O", 0.4372, 0.4567, 0.7868], ["O", 0.1967, 0.8222, 0.9616], ["Hf", 0.4434, 0.1835, 0.6512], ["O", 0.4484, 0.0371, 0.7906], ["Hf", 0.0814, 0.5743, 0.8038], ["Hf", 0.5246, 0.2834, 0.9363], ["Hf", 0.9315, 0.0923, 0.7121], ["O", 0.9709, 0.6454, 0.778], ["O", 0.3395, 0.8004, 0.9102], ["O", 0.2694, 0.7598, 0.7911], ["O", 0.6933, 0.3257, 0.9614]]}, "structure_after_r2scan": {"lattice_angstrom": [[9.567, 5.524, 0.0], [-9.567, 5.524, 0.0], [0.0, 0.0, 47.754]], "sites_fractional": [["Ga", 0.997, 0.5003, 0.5868], ["Ga", 0.1631, 0.8318, 0.5865], ["Ga", 0.991, 0.9968, 0.5874], ["Ga", 0.1634, 0.335, 0.5898], ["Ga", 0.3287, 0.6689, 0.5884], ["Ga", 0.322, 0.1623, 0.5858], ["Ga", 0.4974, 0.4992, 0.5797], ["Ga", 0.6622, 0.8363, 0.5888], ["Ga", 0.4962, 0.004, 0.589], ["Ga", 0.6598, 0.3354, 0.592], ["Ga", 0.8336, 0.6662, 0.5867], ["Ga", 0.8306, 0.1683, 0.5902], ["N", 0.1642, 0.6658, 0.5732], ["N", 0.3301, 0.9987, 0.5737], ["N", 0.1575, 0.1665, 0.574], ["N", 0.331, 0.5025, 0.5744], ["N", 0.4968, 0.8367, 0.5751], ["N", 0.4946, 0.3304, 0.574], ["N", 0.6656, 0.669, 0.5745], ["N", 0.8263, 0.0006, 0.5742], ["N", 0.6628, 0.1711, 0.5763], ["N", 0.825, 0.4958, 0.5747], ["N", 0.9978, 0.8336, 0.5735], ["N", 0.9973, 0.3332, 0.5746], ["Ga", 0.1663, 0.6665, 0.533], ["Ga", 0.3334, 0.9991, 0.5331], ["Ga", 0.1646, 0.1668, 0.5334], ["Ga", 0.3303, 0.5001, 0.5328], ["Ga", 0.4998, 0.8345, 0.5339], ["Ga", 0.5003, 0.3309, 0.5326], ["Ga", 0.6688, 0.6695, 0.5326], ["Ga", 0.8326, 0.001, 0.5337], ["Ga", 0.6666, 0.1676, 0.5347], ["Ga", 0.8317, 0.4984, 0.5337], ["Ga", 0.0005, 0.8341, 0.533], ["Ga", 0.9992, 0.3325, 0.534], ["N", 0.0, 0.5, 0.5198], ["N", 0.1667, 0.8333, 0.5198], ["N", 0.0, 0.0, 0.5198], ["N", 0.1667, 0.3333, 0.5198], ["N", 0.3333, 0.6667, 0.5198], ["N", 0.3333, 0.1667, 0.5198], ["N", 0.5, 0.5, 0.5198], ["N", 0.6667, 0.8333, 0.5198], ["N", 0.5, 0.0, 0.5198], ["N", 0.6667, 0.3333, 0.5198], ["N", 0.8333, 0.6667, 0.5198], ["N", 0.8333, 0.1667, 0.5198], ["Ga", 0.0, 0.5, 0.4788], ["Ga", 0.1667, 0.8333, 0.4788], ["Ga", 0.0, 0.0, 0.4788], ["Ga", 0.1667, 0.3333, 0.4788], ["Ga", 0.3333, 0.6667, 0.4788], ["Ga", 0.3333, 0.1667, 0.4788], ["Ga", 0.5, 0.5, 0.4788], ["Ga", 0.6667, 0.8333, 0.4788], ["Ga", 0.5, 0.0, 0.4788], ["Ga", 0.6667, 0.3333, 0.4788], ["Ga", 0.8333, 0.6667, 0.4788], ["Ga", 0.8333, 0.1667, 0.4788], ["N", 0.1667, 0.6667, 0.4654], ["N", 0.3333, 1.0, 0.4654], ["N", 0.1667, 0.1667, 0.4654], ["N", 0.3333, 0.5, 0.4654], ["N", 0.5, 0.8333, 0.4654], ["N", 0.5, 0.3333, 0.4654], ["N", 0.6667, 0.6667, 0.4654], ["N", 0.8333, 1.0, 0.4654], ["N", 0.6667, 0.1667, 0.4654], ["N", 0.8333, 0.5, 0.4654], ["N", 0.0, 0.8333, 0.4654], ["N", 1.0, 0.3333, 0.4654], ["Ga", 0.1667, 0.6667, 0.4244], ["Ga", 0.3333, 1.0, 0.4244], ["Ga", 0.1667, 0.1667, 0.4244], ["Ga", 0.3333, 0.5, 0.4244], ["Ga", 0.5, 0.8333, 0.4244], ["Ga", 0.5, 0.3333, 0.4244], ["Ga", 0.6667, 0.6667, 0.4244], ["Ga", 0.8333, 1.0, 0.4244], ["Ga", 0.6667, 0.1667, 0.4244], ["Ga", 0.8333, 0.5, 0.4244], ["Ga", 0.0, 0.8333, 0.4244], ["Ga", 1.0, 0.3333, 0.4244], ["N", 0.0, 0.5, 0.411], ["N", 0.1667, 0.8333, 0.411], ["N", 0.0, 0.0, 0.411], ["N", 0.1667, 0.3333, 0.411], ["N", 0.3333, 0.6667, 0.411], ["N", 0.3333, 0.1667, 0.411], ["N", 0.5, 0.5, 0.411], ["N", 0.6667, 0.8333, 0.411], ["N", 0.5, 0.0, 0.411], ["N", 0.6667, 0.3333, 0.411], ["N", 0.8333, 0.6667, 0.411], ["N", 0.8333, 0.1667, 0.411], ["Ga", 0.0, 0.5, 0.37], ["Ga", 0.1667, 0.8333, 0.37], ["Ga", 0.0, 0.0, 0.37], ["Ga", 0.1667, 0.3333, 0.37], ["Ga", 0.3333, 0.6667, 0.37], ["Ga", 0.3333, 0.1667, 0.37], ["Ga", 0.5, 0.5, 0.37], ["Ga", 0.6667, 0.8333, 0.37], ["Ga", 0.5, 0.0, 0.37], ["Ga", 0.6667, 0.3333, 0.37], ["Ga", 0.8333, 0.6667, 0.37], ["Ga", 0.8333, 0.1667, 0.37], ["N", 0.1667, 0.6667, 0.3566], ["N", 0.3333, 1.0, 0.3566], ["N", 0.1667, 0.1667, 0.3566], ["N", 0.3333, 0.5, 0.3566], ["N", 0.5, 0.8333, 0.3566], ["N", 0.5, 0.3333, 0.3566], ["N", 0.6667, 0.6667, 0.3566], ["N", 0.8333, 1.0, 0.3566], ["N", 0.6667, 0.1667, 0.3566], ["N", 0.8333, 0.5, 0.3566], ["N", 0.0, 0.8333, 0.3566], ["N", 1.0, 0.3333, 0.3566], ["H", 0.3333, 1.0, 0.3352], ["H", 0.1667, 0.1667, 0.3352], ["H", 0.3333, 0.5, 0.3352], ["H", 0.5, 0.8333, 0.3352], ["H", 0.6667, 0.6667, 0.3352], ["H", 0.6667, 0.1667, 0.3352], ["H", 0.8333, 0.5, 0.3352], ["H", 0.0, 0.8333, 0.3352], ["H", 1.0, 0.3333, 0.3352], ["Ga", 0.0029, 0.501, 0.9977], ["Ga", 0.1738, 0.8306, 0.0008], ["Ga", 0.0088, 0.9994, 0.0], ["Ga", 0.1679, 0.3335, 0.9994], ["Ga", 0.3362, 0.6652, 0.9993], ["Ga", 0.3476, 0.1654, 0.9995], ["Ga", 0.4996, 0.4949, 0.995], ["Ga", 0.6669, 0.8473, 0.0002], ["Ga", 0.5194, 0.0005, 0.0052], ["Ga", 0.674, 0.34, 0.9991], ["Ga", 0.8394, 0.6727, 0.9964], ["Ga", 0.8173, 0.151, 0.0025], ["N", 0.1686, 0.6622, 0.0135], ["N", 0.3439, 0.9968, 0.0132], ["N", 0.1771, 0.1673, 0.0125], ["N", 0.3374, 0.4994, 0.0122], ["N", 0.4983, 0.8259, 0.0161], ["N", 0.5068, 0.3367, 0.0131], ["N", 0.668, 0.6722, 0.0089], ["N", 0.842, 0.9988, 0.0141], ["N", 0.6702, 0.177, 0.0162], ["N", 0.8393, 0.5071, 0.0121], ["N", 0.0067, 0.8324, 0.0134], ["N", 0.9922, 0.3264, 0.0117], ["Ga", 0.1668, 0.6656, 0.054], ["Ga", 0.3339, 0.9998, 0.0544], ["Ga", 0.1684, 0.1671, 0.0536], ["Ga", 0.335, 0.5002, 0.0532], ["Ga", 0.4991, 0.8309, 0.0559], ["Ga", 0.5011, 0.3344, 0.0536], ["Ga", 0.6665, 0.6665, 0.0522], ["Ga", 0.8348, 0.9995, 0.0549], ["Ga", 0.6676, 0.1697, 0.056], ["Ga", 0.8346, 0.5015, 0.0531], ["Ga", 0.0, 0.8323, 0.0539], ["Ga", 0.9991, 0.3332, 0.0535], ["N", 0.0, 0.5, 0.0678], ["N", 0.1667, 0.8333, 0.0678], ["N", 0.0, 0.0, 0.0678], ["N", 0.1667, 0.3333, 0.0678], ["N", 0.3333, 0.6667, 0.0678], ["N", 0.3333, 0.1667, 0.0678], ["N", 0.5, 0.5, 0.0678], ["N", 0.6667, 0.8333, 0.0678], ["N", 0.5, 0.0, 0.0678], ["N", 0.6667, 0.3333, 0.0678], ["N", 0.8333, 0.6667, 0.0678], ["N", 0.8333, 0.1667, 0.0678], ["Ga", 0.0, 0.5, 0.1088], ["Ga", 0.1667, 0.8333, 0.1088], ["Ga", 0.0, 0.0, 0.1088], ["Ga", 0.1667, 0.3333, 0.1088], ["Ga", 0.3333, 0.6667, 0.1088], ["Ga", 0.3333, 0.1667, 0.1088], ["Ga", 0.5, 0.5, 0.1088], ["Ga", 0.6667, 0.8333, 0.1088], ["Ga", 0.5, 0.0, 0.1088], ["Ga", 0.6667, 0.3333, 0.1088], ["Ga", 0.8333, 0.6667, 0.1088], ["Ga", 0.8333, 0.1667, 0.1088], ["N", 0.1667, 0.6667, 0.1222], ["N", 0.3333, 1.0, 0.1222], ["N", 0.1667, 0.1667, 0.1222], ["N", 0.3333, 0.5, 0.1222], ["N", 0.5, 0.8333, 0.1222], ["N", 0.5, 0.3333, 0.1222], ["N", 0.6667, 0.6667, 0.1222], ["N", 0.8333, 1.0, 0.1222], ["N", 0.6667, 0.1667, 0.1222], ["N", 0.8333, 0.5, 0.1222], ["N", 0.0, 0.8333, 0.1222], ["N", 1.0, 0.3333, 0.1222], ["Ga", 0.1667, 0.6667, 0.1632], ["Ga", 0.3333, 1.0, 0.1632], ["Ga", 0.1667, 0.1667, 0.1632], ["Ga", 0.3333, 0.5, 0.1632], ["Ga", 0.5, 0.8333, 0.1632], ["Ga", 0.5, 0.3333, 0.1632], ["Ga", 0.6667, 0.6667, 0.1632], ["Ga", 0.8333, 1.0, 0.1632], ["Ga", 0.6667, 0.1667, 0.1632], ["Ga", 0.8333, 0.5, 0.1632], ["Ga", 0.0, 0.8333, 0.1632], ["Ga", 1.0, 0.3333, 0.1632], ["N", 0.0, 0.5, 0.1766], ["N", 0.1667, 0.8333, 0.1766], ["N", 0.0, 0.0, 0.1766], ["N", 0.1667, 0.3333, 0.1766], ["N", 0.3333, 0.6667, 0.1766], ["N", 0.3333, 0.1667, 0.1766], ["N", 0.5, 0.5, 0.1766], ["N", 0.6667, 0.8333, 0.1766], ["N", 0.5, 0.0, 0.1766], ["N", 0.6667, 0.3333, 0.1766], ["N", 0.8333, 0.6667, 0.1766], ["N", 0.8333, 0.1667, 0.1766], ["Ga", 0.0, 0.5, 0.2175], ["Ga", 0.1667, 0.8333, 0.2175], ["Ga", 0.0, 0.0, 0.2175], ["Ga", 0.1667, 0.3333, 0.2175], ["Ga", 0.3333, 0.6667, 0.2175], ["Ga", 0.3333, 0.1667, 0.2175], ["Ga", 0.5, 0.5, 0.2175], ["Ga", 0.6667, 0.8333, 0.2175], ["Ga", 0.5, 0.0, 0.2175], ["Ga", 0.6667, 0.3333, 0.2175], ["Ga", 0.8333, 0.6667, 0.2175], ["Ga", 0.8333, 0.1667, 0.2175], ["N", 0.1667, 0.6667, 0.2309], ["N", 0.3333, 1.0, 0.2309], ["N", 0.1667, 0.1667, 0.2309], ["N", 0.3333, 0.5, 0.2309], ["N", 0.5, 0.8333, 0.2309], ["N", 0.5, 0.3333, 0.2309], ["N", 0.6667, 0.6667, 0.2309], ["N", 0.8333, 1.0, 0.2309], ["N", 0.6667, 0.1667, 0.2309], ["N", 0.8333, 0.5, 0.2309], ["N", 0.0, 0.8333, 0.2309], ["N", 1.0, 0.3333, 0.2309], ["H", 0.3333, 1.0, 0.2523], ["H", 0.1667, 0.1667, 0.2523], ["H", 0.3333, 0.5, 0.2523], ["H", 0.5, 0.8333, 0.2523], ["H", 0.6667, 0.6667, 0.2523], ["H", 0.6667, 0.1667, 0.2523], ["H", 0.8333, 0.5, 0.2523], ["H", 0.0, 0.8333, 0.2523], ["H", 1.0, 0.3333, 0.2523], ["O", 0.3374, 0.6815, 0.6267], ["O", 0.3009, 0.144, 0.6232], ["Hf", 0.97, 0.2564, 0.772], ["Ca", 0.2882, 0.4091, 0.8253], ["O", 0.0423, 0.0136, 0.8537], ["Hf", 0.0442, 0.3388, 0.8752], ["O", 0.2276, 0.3385, 0.8669], ["O", 0.8503, 0.9114, 0.7457], ["Ca", 0.7151, 0.2152, 0.8752], ["O", 0.5361, 0.1492, 0.9111], ["O", 0.3678, 0.2924, 0.9078], ["O", 0.5604, 0.0298, 0.8434], ["Ca", 0.7426, 0.5842, 0.8247], ["O", 0.1538, 0.3312, 0.9622], ["Ca", 0.1343, 0.1504, 0.6493], ["O", 0.1111, 0.2262, 0.7395], ["Ca", 0.3806, 0.9932, 0.8794], ["O", 0.657, 0.0034, 0.9756], ["Hf", 0.2013, 0.6628, 0.9345], ["O", 0.8758, 0.8207, 0.8087], ["Hf", 0.4289, 0.8777, 0.8187], ["O", 0.7802, 0.0789, 0.7881], ["O", 0.5427, 0.9431, 0.7338], ["O", 0.846, 0.6743, 0.6252], ["O", 0.1624, 0.8097, 0.6249], ["O", 0.1901, 0.5279, 0.9047], ["O", 0.9951, 0.7727, 0.7277], ["Ca", 0.0213, 0.5696, 0.7332], ["O", 0.6652, 0.4868, 0.7175], ["O", 0.0199, 0.9882, 0.962], ["O", 0.9082, 0.3684, 0.8995], ["O", 0.5879, 0.2347, 0.684], ["Hf", 0.4266, 0.7489, 0.7145], ["O", 0.056, 0.2071, 0.9056], ["Hf", 0.2455, 0.8539, 0.7664], ["Ca", 0.6609, 0.211, 0.8066], ["Ca", 0.1968, 0.1825, 0.9428], ["O", 0.083, 0.2156, 0.7985], ["O", 0.4912, 0.4503, 0.9577], ["O", 0.2621, 0.7132, 0.7372], ["Ca", 0.6715, 0.0087, 0.6553], ["O", 0.1533, 0.9981, 0.9103], ["Hf", 0.6728, 0.9241, 0.7608], ["O", 0.6136, 0.3356, 0.63], ["O", 0.1337, 0.942, 0.7812], ["O", 0.9711, 0.8096, 0.672], ["Ca", 0.7511, 0.7229, 0.7141], ["Ca", 0.2376, 0.1837, 0.7712], ["O", 0.3752, 0.1473, 0.9615], ["Ca", 0.0908, 0.8777, 0.8289], ["Hf", 0.6732, 0.4434, 0.6782], ["Hf", 0.1462, 0.9013, 0.7002], ["O", 0.9958, 0.5153, 0.6246], ["O", 0.3799, 0.3098, 0.6713], ["Ca", 0.373, 0.4952, 0.9029], ["Ca", 0.8947, 0.0395, 0.8261], ["O", 0.1076, 0.464, 0.7668], ["O", 0.8417, 0.1547, 0.7352], ["Ca", 0.9726, 0.2981, 0.9391], ["Hf", 0.2653, 0.318, 0.7058], ["O", 0.8878, 0.198, 0.8542], ["Ca", 0.3518, 0.6009, 0.771], ["Hf", 0.5179, 0.351, 0.8696], ["O", 0.887, 0.3581, 0.7955], ["Hf", 0.324, 0.8296, 0.6499], ["Hf", 0.0454, 0.8452, 0.939], ["Ca", 0.9953, 0.3518, 0.6513], ["O", 0.5568, 0.7146, 0.7373], ["O", 0.2695, 0.8371, 0.8453], ["O", 0.4821, 0.0107, 0.6291], ["Hf", 0.561, 0.4386, 0.757], ["O", 0.3389, 0.5275, 0.7009], ["O", 0.389, 0.2967, 0.7323], ["O", 0.66, 0.8251, 0.6274], ["O", 0.2882, 0.9743, 0.7319], ["Hf", 0.816, 0.8178, 0.6493], ["O", 0.8128, 0.9415, 0.6827], ["Ca", 0.516, 0.1429, 0.7292], ["O", 0.1292, 0.072, 0.6985], ["O", 0.3469, 0.1636, 0.8587], ["O", 0.3203, 0.994, 0.6723], ["O", 0.4682, 0.814, 0.675], ["O", 0.176, 0.3501, 0.6276], ["O", 0.872, 0.5, 0.6766], ["O", 0.5105, 0.5064, 0.853], ["O", 0.8704, 0.6896, 0.9582], ["O", 0.5401, 0.813, 0.7921], ["O", 0.5874, 0.2884, 0.7685], ["O", 0.0435, 0.6941, 0.9137], ["Hf", 0.1745, 0.1401, 0.8805], ["O", 0.8291, 0.1718, 0.6282], ["Ca", 0.1185, 0.6537, 0.8709], ["Hf", 0.9944, 0.6599, 0.6496], ["O", 0.9632, 0.9734, 0.6253], ["O", 0.7333, 0.6139, 0.7704], ["O", 0.0594, 0.2524, 0.6856], ["O", 0.3549, 0.7031, 0.9618], ["O", 0.0237, 0.511, 0.959], ["Hf", 0.9224, 0.7914, 0.7704], ["Ca", 0.4559, 0.9773, 0.9438], ["Ca", 0.4278, 0.5722, 0.6552], ["O", 0.657, 0.3487, 0.8438], ["O", 0.6598, 0.6233, 0.6685], ["O", 0.1611, 0.7231, 0.6779], ["O", 0.6459, 0.436, 0.9036], ["O", 0.9694, 0.6297, 0.8331], ["O", 0.1333, 0.4939, 0.8395], ["Ca", 0.847, 0.5063, 0.929], ["O", 0.4093, 0.4315, 0.7828], ["O", 0.1898, 0.8329, 0.9615], ["Hf", 0.4441, 0.1747, 0.6515], ["O", 0.4135, 0.9919, 0.7888], ["Hf", 0.0475, 0.5457, 0.806], ["Hf", 0.5236, 0.3066, 0.9358], ["Hf", 0.9499, 0.0895, 0.713], ["O", 0.0168, 0.6681, 0.7745], ["O", 0.3348, 0.8249, 0.9111], ["O", 0.2572, 0.7114, 0.796], ["O", 0.6884, 0.3338, 0.9607]]}, "definitions": "The barrier for holes is the channel's valence edge less the insulator's, and that for electrons is the insulator's conduction edge less the channel's. By our own rule, the glass's valence edge passes over one filled level for every 20 anions, which in oxides usually puts it 0.2 to 0.7 eV under the highest, and with nitrogen can put it further. Its conduction edge passes over up to as many empty levels that are spread over fewer than ten atoms.", "run_times": ["r²SCAN and HSE06 on the channel's crystal (4 atoms): 11 s on 16 vCPUs (Intel Xeon).", "melt, quench and vibrations of the glass with PET-MAD, 6 runs (105 atoms): 2,150 to 2,675 s each on 4 vCPUs (AMD EPYC).", "r²SCAN relaxation of the glass in the DFT code, 6 runs (105 atoms): 153 to 1,442 s each on 16 vCPUs (AMD EPYC, Intel Xeon).", "levels of the glass in the DFT code, once with HSE06 and twice with dielectric-dependent PBE0, 6 runs (105 atoms): 426 to 1,017 s each on 16 vCPUs (AMD EPYC, Intel Xeon).", "melt and quench of the insulator on the channel with PET-MAD, 10 runs (287 atoms): 687 to 2,300 s each on 16 vCPUs (AMD EPYC, Intel Xeon).", "r²SCAN relaxation of the stack in the DFT code, 10 runs (377 atoms): 461 to 1,444 s each on 16 vCPUs (AMD EPYC, Intel Xeon)."]}